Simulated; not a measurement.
{"formula": "MnPt3", "space_group": "P6_3/mmc", "property": "magnetic ground state among collinear orders", "method": {"name": "r²SCAN", "program": "dft", "known_error": "On metals of V to Ni other than oxides and halides in our tests, it told rightly whether a magnet has a net moment or is an antiferromagnet in 82 of 96, made strong magnets' net moments 14% too large on average, and gave moments to 13 of 22 that have no magnetic order. Its competing phases and elements may have used any of our builds. Put on one zero, their energies agreed within 0.13 meV per atom in nine of ten, but about one magnetic run in fifty ended in another state."}, "notes": ["The moments are spins alone, and a site's is that within a sphere whose radius is about 0.4 of its atom's shortest bond.", "The values with spin–orbit coupling rest on a further run, with no atom moved and the spins started along c. All the others leave it out.", "The polarisation is averaged over about 0.1 eV.", "Moments that are too large can reverse the polarisation's sign, as they do in iron.", "In our tests r²SCAN made most magnetic metals' net moments too large, a few by over half. A weak moment can be several times too large, and even a large one may not be real."], "caution": "Some of these results are doubtful; see the notes after them.", "values": {"magnetic_order": "ferromagnetic", "kind_of_order_is_decided_in_this_method": true, "net_moment_μB_per_formula_unit": 4.82, "magnetisation_T": 0.93, "site_moments_μB": {"Mn": 4.09, "Pt": 0.25}, "spin_polarisation_at_fermi_level_percent": 20, "with_spin_orbit": {"sizes_of_spin_moments_μB": {"Mn": 4.07, "Pt": 0.22}, "net_spin_moment_μB_per_formula_unit": 4.71}, "without_it_on_the_same_k_points": {"sizes_of_spin_moments_μB": {"Mn": 4.09, "Pt": 0.24}, "net_spin_moment_μB_per_formula_unit": 4.79}, "list_of_orders": [{"order": "parallel spins", "energy_meV_per_magnetic_atom": 0}, {"order": "spins opposed in 1/3 of the Mn–Mn pairs at 3.92 Å, 2/3 at 5.52 Å and 2/3 at 6.77 Å", "energy_meV_per_magnetic_atom": 23}, {"order": "spins opposed in 2/3 of the Mn–Mn pairs at 3.92 Å, 2/3 at 5.52 Å and none at 6.77 Å", "energy_meV_per_magnetic_atom": 24}, {"order": "spins opposed in 1/3 of the Mn–Mn pairs at 3.92 Å, 2/3 at 5.52 Å and all at 6.77 Å", "energy_meV_per_magnetic_atom": 25}, {"order": "spins opposed in all of the Mn–Mn pairs at 3.92 Å, none at 5.52 Å and all at 6.77 Å", "energy_meV_per_magnetic_atom": 76}]}, "measured": ["Measured on MnPt3 (Pm-3m): net moment 1.01 μB/atom (give or take 0.08, on a bulk sample).", "Measured on MnPt3 (Cu3Au type, Pm-3m): ordered moment 3.64 μB (for Mn).", "Measured on MnPt3 (Cu3Au type, Pm-3m): ordered moment 0.17 μB (for Pt).", "Measured on MnPt3 (Cu3Au type, Pm-3m): ordered moment 3.64 μB (for Mn, ordered state).", "Measured on MnPt3 (phase not stated): ordered moment 0.17 μB (for Pt, 77 K, atomically ordered).", "Measured on MnPt3 (Pm-3m): ordered moment 0.17 μB (powder, for Pt, 77 K, neutron diffraction with magnetization).", "Measured on MnPt3 (AuCu3 type, Pm-3m): saturation magnetisation 0.5 T (293 K).", "Measured on MnPt3 (AuCu3 type, Pm-3m): saturation magnetisation 0.8 T (80 K).", "Measured on MnPt3 (Cu3Au type, Pm-3m): saturation moment per atom 1.03 μB (77 K)."], "structure": {"cell": {"a": 5.529, "c": 4.552}, "sites": [["Mn", "2c", "1/3", "2/3", 0.25], ["Pt", "6h", 0.8336, 0.6672, 0.25]], "relaxed_in": "r²SCAN", "starting_structure": "a calculated one from the Alexandria database"}, "ground_state": {"method": "r²SCAN", "program": "dft", "energy_above_hull_meV_per_atom": 72}, "notes_on_the_results": {"notes": ["By their coarse meshes of k-points, the list's energies can be several meV off.", "The crystal lies 72 meV per atom above another structure of this formula, a measured one (COD 1523341) in space group Pm-3m.", "This is the lowest state found from seven collinear starts. The list's distances and energies, per Mn, are from rougher runs with fewer k-points, on the structure relaxed from parallel spins. With the two compared states relaxed and with the full k-points, the best other state of short period (spins opposed in 2/3 of the pairs at 3.92 Å, 2/3 at 5.52 Å and none at 6.77 Å) lies 27 meV per Mn higher. An order that turns over less often, as with two layers up and two down, or unevenly, as with one spin in four, lies closer to parallel spins, at +23 meV per Mn in the rougher runs, but isn't counted as the best other state. The list leaves out further states, from +34 up."]}}